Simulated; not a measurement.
{"formula": "Rh3Pt2B2", "space_group": "C2/m", "property": "Bader charges", "method": {"name": "r²SCAN, with Bader's analysis of the density", "program": "our DFT code", "known_error": "In our tests on over 100 crystals, our DFT code's and VASP's mean charges of an element differed by 0.01 e in the median, and by about 0.3 e at most, in perchlorates, where our DFT code's match a calculation with all the electrons."}, "notes": ["A Bader charge is not an oxidation state: in a salt it's usually smaller, and in an alloy it also counts how the atoms share the space.", "Our own script averages the atoms' charges, and gives any maximum of the density on a bond between two like atoms of a non-metal or metalloid to those atoms.", "Electrons between the atoms, as in an electride, count as an atom's unless the density has a maximum there.", "The values leave out spin–orbit coupling."], "caution": "The crystal's structure or ground state is in some doubt; see the notes after the results.", "structure": {"cell": {"a": 9.04, "b": 2.822, "c": 7.193, "beta": 110.36}, "sites": [["Rh", "2a", 0, 0, 0], ["Rh", "4i", 0.1089, 0, 0.4123], ["Pt", "4i", 0.3261, 0, 0.2094], ["B", "4i", 0.3484, 0, 0.7753]], "relaxed_in": "r²SCAN", "starting_structure": "a calculated one from the Alexandria database"}, "values": {"mean_charges_e": {"Rh": -0.03, "Pt": -0.28, "B": 0.33}, "mean_basin_volumes_Å3": {"Rh": 13.8, "Pt": 16.4, "B": 5.9}}, "ground_state": {"method": "r²SCAN", "program": "our DFT code", "energy_above_hull_meV_per_atom": 98, "magnetic_order": "ferromagnetic", "kind_of_order_is_decided_in_this_method": false}, "notes_on_the_results": {"notes": ["The remaining notes are on the crystal's structure and ground state.", "The magnetic order is undecided, since the lowest states are too close to rank with confidence. DFT often gives a metal weak moments that the real one lacks, so this one's may not be real.", "The moments vanish in a run with spin–orbit coupling, so the magnetic order that is given may exist only without it."]}, "run_times": {"this_property": ["Our DFT code, r²SCAN single point with Bader charges (7 atoms, 1,152 k-points, spin-polarised): 50 s on 16 vCPUs (Intel Xeon)."]}}